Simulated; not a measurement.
{"formula": "AgCrO2", "space_group": "R-3m", "property": "relaxed structure and formation energy", "method": {"name": "r²SCAN+U (U = 1 eV on Cr)", "program": "dft", "known_error": "On oxides and halides with a U in our tests, it missed measured formation enthalpies by 0.03 eV per atom and volumes by 1% on average. Its competing phases and elements may have used any of our builds. Put on one zero, their energies agreed within 0.13 meV per atom in nine of ten, but about one magnetic run in fifty ended in another state."}, "notes": ["A learned potential took the relaxation's first steps, and DFT finished it. No distortion of lower symmetry was looked for, except any that an order of spins or orbitals brings, so the crystal may be unstable against one.", "The hull is built from a list of measured and predicted phases of these elements, in the same method. Most of those were relaxed by a learned potential and then loosely by DFT, which in a few left the potential's cell as it was.", "The energies of the metals with a U, and of O₂, F₂ and Cl₂, each have a shift that is fitted to measured formation enthalpies.", "The formation energy is relative to fcc Ag, Cr's fitted energy and O₂'s fitted energy.", "Its gap is called direct or indirect in the zone of the magnetic cell, which is twice as large as the crystal's primitive cell and folds its bands.", "In our tests on oxides, the gap in r²SCAN with a U missed measured ones by 0.5 eV on average, and was about as often too wide as too narrow.", "r²SCAN+U can choose the wrong magnetic order, or give one to a crystal that really has none."], "values": {"formation_energy_eV_per_atom": -1.653, "energy_above_hull_meV_per_atom": 0, "band_gap_eV": 2.04, "gap_is_direct": false, "least_direct_gap_eV": 2.51, "density_g_per_cm3": 6.63, "volume_Å3_per_atom": 12.02, "magnetic_order": "antiferromagnetic", "kind_of_order_is_decided_in_this_method": true, "net_moment_μB_per_formula_unit": 0.0, "dimensions_of_bonding": 3, "is_polar": false, "nearest_neighbours_Å": {"Cr–O": 1.99, "Ag–O": 2.1}, "neighbours": {"Ag": "2 O at 2.10 Å (180° apart) and 6 Ag at 3.00 Å", "Cr": "6 O at 1.99 Å [CrO₆ octahedron, angles 83 to 97°]", "O": "3 Cr at 1.99 Å and 1 Ag at 2.10 Å"}, "shortest_distances_of_other_pairs_Å": {"Cr–Cr": 3.0, "Ag–Cr": 3.54}, "lowest_mixture_of_other_formulas": [{"formula": "Cr2O3", "space_group": "R-3c", "share_of_atoms": 0.5, "formation_energy_eV_per_atom": -2.375, "structure_is_from": "the Materials Project"}, {"formula": "Ag2CrO4", "space_group": "Pnma", "share_of_atoms": 0.35, "formation_energy_eV_per_atom": -1.107, "structure_is_from": "the Materials Project"}, {"formula": "Ag", "share_of_atoms": 0.15}], "energy_above_that_mixture_meV_per_atom": -78}, "measured": ["Measured at an unlisted temperature: a = 2.985 Å and c = 18.510 Å (Zeitschrift für Naturforschung B 30, 659, 1975; COD 7209332). The relaxed volume is 0.9% larger. In the measured cell, the relaxed fractional coordinates put every atom within 0.03 Å of its measured place.", "The measured magnetic order is antiferromagnetic, in a slightly modulated 120° pattern, by neutron diffraction, on a powder, at low temperature (quoted by Seki et al., arXiv:0801.3757, 2008).", "The measured Néel temperature is about 21 K, from the magnetic susceptibility, on a polycrystal (Seki et al., arXiv:0801.3757, 2008).", "The measured Weiss temperature is −160 K (quoted by Baenitz et al., arXiv:2109.02582, 2021).", "A real order can be non-collinear, or repeat over a longer distance than any of the few arrangements that are calculated.", "Measured: band gap 1.68 eV.", "Measured: density 6.63 g/cm³ (delafossite type).", "Measured: density 6850 kg/m³, or 6.85 g/cm³.", "Measured: smallest direct gap 2.9 eV (powder, diffuse reflectance).", "Measured: volume 11.90 Å³/atom (diffraction)."], "structure": {"cell": {"a": 2.996, "c": 18.548}, "sites": [["Ag", "3a", 0, 0, 0], ["Cr", "3b", 0, 0, 0.5], ["O", "6c", 0, 0, 0.1131]], "relaxed_in": "r²SCAN+U (U = 1 eV on Cr)", "before_relaxation": {"source": "a measured one from the Crystallography Open Database", "space_group": "R-3m", "cell": {"a": 2.985, "c": 18.51}, "sites": [["Ag", "3a", 0, 0, 0], ["Cr", "3b", 0, 0, 0.5], ["O", "6c", 0, 0, 0.1119]]}}, "notes_on_the_results": {"notes": ["Through its 6 O, Cr shares edges with 6 Cr. That count leaves out Ag.", "Another structure of this formula, one built by analogy in space group P6_3/mmc, is level with the crystal, and has nearly the same volume.", "The relaxed crystal is itself among the listed phases, one from the Materials Project, and the Materials Project or the COD lists a sample in its space group.", "Occupations of the d shells' natural orbitals, out of 1 for each spin, with U = 1 eV on Cr: Cr, majority 0.98 × 3, 0.31 × 2 and minority 0.24 × 2, 0.09 × 2, 0.08."]}, "run_times": {"relaxation_and_ground_state": ["r²SCAN+U single point, 12 runs: from 5 s (4 atoms, 256 k-points, light settings) to 15 s (16 atoms, 64 k-points, spin-polarised, light settings) on 4 vCPUs (AMD EPYC), summing to 1.9 min.", "r²SCAN+U single point, 2 runs (spin-polarised): 6 s (8 atoms, 512 k-points) and 17 s (16 atoms, 256 k-points) on 16 vCPUs (AMD EPYC).", "r²SCAN+U relaxation (4 atoms, 256 k-points, spin-polarised, 7 steps): 11 s on 4 vCPUs (AMD EPYC).", "r²SCAN+U relaxation, 3 runs (spin-polarised): from 9 s (8 atoms, 96 k-points, 6 steps) to 10 s (8 atoms, 512 k-points, 4 steps) on 16 vCPUs (AMD EPYC), summing to 29 s.", "r²SCAN+U single point with band energies (8 atoms, 512 k-points, bands at 89 k-points, spin-polarised): 6 s on 16 vCPUs (AMD EPYC).", "r²SCAN+U single point with band energies, 2 runs (8 atoms, 512 k-points, spin-polarised): 11 s (bands at 35 k-points) and 13 s (bands at 26 k-points) on 4 vCPUs (AMD EPYC).", "Together these used 25 vCPU-minutes."]}}